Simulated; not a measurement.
{"formula": "RbTlCeF6", "space_group": "P4_2nm", "property": "effective masses", "method": {"name": "r²SCAN without spin–orbit coupling or phonons, as the bare bands' conductivity masses, averaged over each edge's carriers at 300 K", "program": "The DFT code and BoltzTraP2 26.3.1"}, "notes": ["A carrier's mass is the harmonic mean over directions.", "The distance to the next band is the least at one k-point, among the states within 0.1 eV of the edge.", "Spin–orbit coupling on its heavy atoms can change the masses markedly.", "Values are capped at 50 mₑ. A heavier mass is only rough, and the interpolation's noise can make it far too light.", "Coordinates of k are in the reciprocal axes of the conventional cell.", "The remaining notes are on the crystal's structure and ground state.", "Without spin–orbit coupling, the gap in r²SCAN of a halide of Tl or Pb is typically about 10% too narrow."], "caution": "Some of these results are doubtful; see the notes after them.", "values": {"electron_mass_mₑ": "over 50", "electron_masses_by_direction_mₑ": {"in the ab plane": "over 50", "along c": "over 50"}, "electron_density_of_states_mass_mₑ": 49, "effective_density_of_conduction_states_at_300_K_per_cm3": 8.7e+21, "conduction_bottom_at": "A", "distance_to_the_next_conduction_band_eV": 0.0, "hole_mass_mₑ": 17, "hole_masses_by_direction_mₑ": {"in the ab plane": 11, "along c": "over 50"}, "hole_density_of_states_mass_mₑ": 21, "effective_density_of_valence_states_at_300_K_per_cm3": 2.5e+21, "valence_top_at": "near k = (0.33, 0.33, 0.5)", "distance_to_the_next_valence_band_eV": 0.0}, "structure": {"cell": {"a": 5.833, "c": 12.234}, "sites": [["Rb", "2a", 0, 0, 0], ["Tl", "2a", 0, 0, 0.328], ["Ce", "2a", 0, 0, 0.6661], ["F", "4c", 0.174, 0.174, 0.534], ["F", "4c", 0.1762, 0.1762, 0.7982], ["F", "4c", 0.236, 0.236, 0.1686]], "relaxed_in": "r²SCAN", "starting_structure": "a calculated one from the Alexandria database"}, "ground_state": {"method": "r²SCAN", "program": "dft", "energy_above_hull_meV_per_atom": 59, "magnetic_order": "none"}, "notes_on_the_results": {"notes": ["The conduction band comes within 0.02 eV of its bottom at a point near k = (0.33, 0.33, 0.5) too.", "Electrons, whose edge lies at A: 9500 mₑ in the ab plane and over 100000 along c, with a harmonic mean of 14000. Their band comes within 0.02 eV of that edge at a point near k = (0.33, 0.33, 0.5), where the gap counts as direct. Their density-of-states mass, with all bands and valleys, is 49.4 mₑ. Two bands meet at the edge, to within 5 meV.", "Holes, whose edge lies at a point near k = (0.33, 0.33, 0.5): 11.3 mₑ in the ab plane and 310 along c, with a harmonic mean of 16.6. Their density-of-states mass, with all bands and valleys, is 21.3 mₑ. At the edge's own wavevector, the next band lies 0.07 eV lower. Among the states within 0.1 eV of the edge, that vertical distance falls to zero.", "The conduction band may be cerium's 4f, which r²SCAN misplaces."], "on_the_method": {"known_error": "We have no test on bands as narrow as its electrons' and holes', whose masses depend strongly on the functional, and whose real carriers often hop as small polarons."}}, "run_times": {"this_property": ["r²SCAN single point with band energies, 3 runs (18 atoms, 32 k-points): from 12 s (bands at 2 k-points) to 24 s (bands at 24 k-points) on 4 vCPUs (Intel Xeon), summing to 52 s.", "r²SCAN single point with band energies, 3 runs (18 atoms, 32 k-points): from 31 s (bands at 117 k-points) to 49 s (bands at 320 k-points) on 16 vCPUs (AMD EPYC), summing to 2.1 min.", "BoltzTraP2, band interpolation and Boltzmann transport (18 atoms, 10 bands, 115 irreducible k-points): 4 s on 4 vCPUs (AMD EPYC).", "Together these used 37 vCPU-minutes."]}}